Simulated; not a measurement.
{"series": "Atoms on a site of Se, in monolayer WSe₂ under 2% biaxial tension", "what_changes": "what is put in", "about": "These values are gathered from the members' own records, and the series may have further members that aren't given here. A pair of members is compared in the methods that have both. The methods disagree on it if two put it in opposite orders, each by more than any stated margin, and it's otherwise too close to tell if one is within that margin. Signs are counted likewise. A percentage is null where the mean size is within the margin. Agreement between methods doesn't show that they're right.", "quantities": [{"quantity": "the neutral defect's formation energy, with every element from its own phase, in eV", "methods_and_checks": ["Plane-wave DFT, of single defects or pairs in free-standing monolayers, in cells of 72 to 252 sites at Γ, with no spin–orbit coupling. Each charge's lowest shape and spin was searched for, and charged cells are corrected to a lone defect. HSE06, r²SCAN+rVV10 and rev-vdW-DF2 are relaxed on their own lattices. The screened hybrid, whose exact exchange follows the sheet's screening, is a single point on HSE06's structure. X_Y is X on a site of Y, v a vacancy, ad an adatom and i an interstitial. The levels missed their lab check, by about 15% of the gap against 12 that were measured on substrates, and ordered those no better than chance. HSE06's type of doping was right in 24 of 26 cases. No formation energy was checked against a measurement."], "members": [{"member": "v_Se", "HSE06": 3.3, "r²SCAN+rVV10": 3.29, "rev-vdW-DF2": 3.04}, {"member": "H_Se", "HSE06": 2.88, "r²SCAN+rVV10": 2.87, "rev-vdW-DF2": 2.78}, {"member": "B_Se", "HSE06": 3.52, "r²SCAN+rVV10": 3.41, "rev-vdW-DF2": 3.27}, {"member": "C_Se", "HSE06": 3.39, "r²SCAN+rVV10": 3.19, "rev-vdW-DF2": 2.98}, {"member": "N_Se", "HSE06": 1.8, "r²SCAN+rVV10": 1.35, "rev-vdW-DF2": 1.21}, {"member": "O_Se", "HSE06": -1.03, "r²SCAN+rVV10": -1.43, "rev-vdW-DF2": -1.54}, {"member": "F_Se", "HSE06": -0.04, "r²SCAN+rVV10": -0.41, "rev-vdW-DF2": -0.28}, {"member": "Si_Se", "HSE06": 2.87, "r²SCAN+rVV10": 2.85, "rev-vdW-DF2": 2.64}, {"member": "P_Se", "HSE06": 1.51, "r²SCAN+rVV10": 1.44, "rev-vdW-DF2": 1.34}, {"member": "S_Se", "HSE06": -0.31, "r²SCAN+rVV10": -0.38, "rev-vdW-DF2": -0.43}, {"member": "Cl_Se", "note": "The defect overlaps its images, so this value depends on the cell's size. In r²SCAN+rVV10 it moves by +0.18 eV from Γ to the zone's boundary. In r²SCAN+rVV10 and rev-vdW-DF2 a carrier spreads over the cell, unlike in HSE06. At the charge 0, r²SCAN+rVV10 has another shape or spin than HSE06, and rev-vdW-DF2 starts from that.", "HSE06": 1.46, "r²SCAN+rVV10": 1.02, "rev-vdW-DF2": 1.02}, {"member": "Ge_Se", "HSE06": 3.0, "r²SCAN+rVV10": 2.97, "rev-vdW-DF2": 2.73}, {"member": "As_Se", "note": "In r²SCAN+rVV10 and rev-vdW-DF2 a carrier spreads over the cell, unlike in HSE06.", "HSE06": 1.85, "r²SCAN+rVV10": 1.76, "rev-vdW-DF2": 1.64}, {"member": "Br_Se", "note": "The defect overlaps its images, so this value depends on the cell's size. In r²SCAN+rVV10 it moves by +0.16 eV from Γ to the zone's boundary. In r²SCAN+rVV10 and rev-vdW-DF2 a carrier spreads over the cell, unlike in HSE06.", "HSE06": 1.86, "r²SCAN+rVV10": 1.7, "rev-vdW-DF2": 1.68}, {"member": "Sb_Se", "HSE06": 2.39, "r²SCAN+rVV10": 2.33, "rev-vdW-DF2": 2.15}, {"member": "Te_Se", "HSE06": 0.73, "r²SCAN+rVV10": 0.77, "rev-vdW-DF2": 0.72}, {"member": "I_Se", "note": "The defect overlaps its images, so this value depends on the cell's size. In r²SCAN+rVV10 it moves by +0.13 eV from Γ to the zone's boundary. In r²SCAN+rVV10 and rev-vdW-DF2 a carrier spreads over the cell, unlike in HSE06.", "HSE06": 2.38, "r²SCAN+rVV10": 2.29, "rev-vdW-DF2": 2.2}, {"member": "W_Se", "HSE06": 6.32, "r²SCAN+rVV10": 6.31, "rev-vdW-DF2": 5.97}, {"member": "Au_Se", "HSE06": 3.49, "r²SCAN+rVV10": 3.56, "rev-vdW-DF2": 3.25}], "agreement": {"margin": 0.1, "all methods": {"on_each_member's_sign": {"agree": 18, "disagree": 0, "too_close_to_tell": 1}, "on_each_pair's_order": {"agree": 158, "disagree": 1, "too_close_to_tell": 12}}, "r²SCAN+rVV10 against HSE06": {"on_each_member's_sign": {"agree": 18, "disagree": 0, "too_close_to_tell": 1}, "on_each_pair's_order": {"agree": 159, "disagree": 0, "too_close_to_tell": 12}, "mean_difference": -0.131, "mean_absolute_difference_as_percent_of_the_mean_size": 6.1, "mean_absolute_difference_in_changes_between_members_as_percent_of_their_mean_size": 9.6}, "rev-vdW-DF2 against HSE06": {"on_each_member's_sign": {"agree": 18, "disagree": 0, "too_close_to_tell": 1}, "on_each_pair's_order": {"agree": 159, "disagree": 1, "too_close_to_tell": 11}, "mean_difference": -0.263, "mean_absolute_difference_as_percent_of_the_mean_size": 11.3, "mean_absolute_difference_in_changes_between_members_as_percent_of_their_mean_size": 8.6}}}, {"quantity": "the (+1/0) level, in eV above the middle of each method's own gap", "methods_and_checks": ["Plane-wave DFT, of single defects or pairs in free-standing monolayers, in cells of 72 to 252 sites at Γ, with no spin–orbit coupling. Each charge's lowest shape and spin was searched for, and charged cells are corrected to a lone defect. HSE06, r²SCAN+rVV10 and rev-vdW-DF2 are relaxed on their own lattices. The screened hybrid, whose exact exchange follows the sheet's screening, is a single point on HSE06's structure. X_Y is X on a site of Y, v a vacancy, ad an adatom and i an interstitial. The levels missed their lab check, by about 15% of the gap against 12 that were measured on substrates, and ordered those no better than chance. HSE06's type of doping was right in 24 of 26 cases. No formation energy was checked against a measurement."], "members": [{"member": "v_Se", "note": "No such level was found in or near the gap."}, {"member": "H_Se", "note": "HSE06's gap is 1.79 eV.", "HSE06": -0.46, "screened hybrid": -0.43, "r²SCAN+rVV10": -0.42, "rev-vdW-DF2": -0.36}, {"member": "B_Se", "note": "HSE06's gap is 1.79 eV.", "HSE06": -1.0, "screened hybrid": -0.96, "r²SCAN+rVV10": -0.9, "rev-vdW-DF2": -0.86}, {"member": "C_Se", "note": "No such level was found in or near the gap."}, {"member": "N_Se", "note": "HSE06's gap is 1.79 eV.", "HSE06": -0.95, "screened hybrid": -0.91, "r²SCAN+rVV10": -0.83, "rev-vdW-DF2": -0.81}, {"member": "O_Se", "note": "No such level was found in or near the gap."}, {"member": "F_Se", "note": "HSE06's gap is 1.79 eV.", "HSE06": -0.12, "screened hybrid": -0.06, "r²SCAN+rVV10": -0.06, "rev-vdW-DF2": -0.03}, {"member": "Si_Se", "note": "No such level was found in or near the gap."}, {"member": "P_Se", "note": "HSE06's gap is 1.79 eV. At the charge +1 the carrier is lower when spread over the cell in HSE06 and r²SCAN+rVV10, where a higher state that holds it is counted.", "HSE06": -1.23, "screened hybrid": -1.19, "r²SCAN+rVV10": -1.07, "rev-vdW-DF2": -1.04}, {"member": "S_Se", "note": "No such level was found in or near the gap."}, {"member": "Cl_Se", "note": "HSE06's gap is 1.79 eV. The defect overlaps its images, so this value depends on the cell's size. In r²SCAN+rVV10 it moves by +0.18 eV from Γ to the zone's boundary. In r²SCAN+rVV10, rev-vdW-DF2 and r²SCAN+rVV10 with spin–orbit coupling a carrier spreads over the cell, unlike in HSE06. At the charge 0, r²SCAN+rVV10 has another shape or spin than HSE06, and rev-vdW-DF2 starts from that.", "HSE06": 0.37, "screened hybrid": 0.38, "r²SCAN+rVV10": 0.3, "rev-vdW-DF2": 0.29}, {"member": "Ge_Se", "note": "No such level was found in or near the gap."}, {"member": "As_Se", "note": "No such level was found in or near the gap."}, {"member": "Br_Se", "note": "HSE06's gap is 1.79 eV. The defect overlaps its images, so this value depends on the cell's size. In r²SCAN+rVV10 it moves by +0.16 eV from Γ to the zone's boundary. In r²SCAN+rVV10, rev-vdW-DF2 and r²SCAN+rVV10 with spin–orbit coupling a carrier spreads over the cell, unlike in HSE06.", "HSE06": 0.38, "screened hybrid": 0.38, "r²SCAN+rVV10": 0.31, "rev-vdW-DF2": 0.29}, {"member": "Sb_Se", "note": "HSE06's gap is 1.79 eV. The defect overlaps its images, so this value depends on the cell's size. In r²SCAN+rVV10 it moves by -0.16 eV from Γ to the zone's boundary. At the charge +1, r²SCAN+rVV10 has another shape or spin than HSE06, and rev-vdW-DF2 starts from that.", "HSE06": -1.09, "screened hybrid": -1.04, "r²SCAN+rVV10": -0.96, "rev-vdW-DF2": -0.92}, {"member": "Te_Se", "note": "No such level was found in or near the gap."}, {"member": "I_Se", "note": "HSE06's gap is 1.79 eV. The defect overlaps its images, so this value depends on the cell's size. In r²SCAN+rVV10 it moves by +0.13 eV from Γ to the zone's boundary. In r²SCAN+rVV10, rev-vdW-DF2 and r²SCAN+rVV10 with spin–orbit coupling a carrier spreads over the cell, unlike in HSE06.", "HSE06": 0.36, "screened hybrid": 0.36, "r²SCAN+rVV10": 0.31, "rev-vdW-DF2": 0.29}, {"member": "W_Se", "note": "HSE06's gap is 1.79 eV.", "HSE06": -0.41, "screened hybrid": -0.3, "r²SCAN+rVV10": -0.31, "rev-vdW-DF2": -0.34}, {"member": "Au_Se", "note": "HSE06's gap is 1.79 eV.", "HSE06": -0.21, "screened hybrid": -0.18, "r²SCAN+rVV10": -0.19, "rev-vdW-DF2": -0.19}], "agreement": {"margin": 0.1, "all methods": {"on_each_member's_sign": {"agree": 10, "disagree": 0, "too_close_to_tell": 1}, "on_each_pair's_order": {"agree": 48, "disagree": 0, "too_close_to_tell": 7}}, "screened hybrid against HSE06": {"on_each_member's_sign": {"agree": 10, "disagree": 0, "too_close_to_tell": 1}, "on_each_pair's_order": {"agree": 48, "disagree": 0, "too_close_to_tell": 7}, "mean_difference": 0.0373, "mean_absolute_difference_as_percent_of_the_mean_size": 6.2, "mean_absolute_difference_in_changes_between_members_as_percent_of_their_mean_size": 4.7}, "r²SCAN+rVV10 against HSE06": {"on_each_member's_sign": {"agree": 10, "disagree": 0, "too_close_to_tell": 1}, "on_each_pair's_order": {"agree": 48, "disagree": 0, "too_close_to_tell": 7}, "mean_difference": 0.0491, "mean_absolute_difference_as_percent_of_the_mean_size": 14.0, "mean_absolute_difference_in_changes_between_members_as_percent_of_their_mean_size": 13.5}, "rev-vdW-DF2 against HSE06": {"on_each_member's_sign": {"agree": 10, "disagree": 0, "too_close_to_tell": 1}, "on_each_pair's_order": {"agree": 48, "disagree": 0, "too_close_to_tell": 7}, "mean_difference": 0.0618, "mean_absolute_difference_as_percent_of_the_mean_size": 17.6, "mean_absolute_difference_in_changes_between_members_as_percent_of_their_mean_size": 16.6}}}, {"quantity": "the (0/-1) level, in eV above the middle of each method's own gap", "methods_and_checks": ["Plane-wave DFT, of single defects or pairs in free-standing monolayers, in cells of 72 to 252 sites at Γ, with no spin–orbit coupling. Each charge's lowest shape and spin was searched for, and charged cells are corrected to a lone defect. HSE06, r²SCAN+rVV10 and rev-vdW-DF2 are relaxed on their own lattices. The screened hybrid, whose exact exchange follows the sheet's screening, is a single point on HSE06's structure. X_Y is X on a site of Y, v a vacancy, ad an adatom and i an interstitial. The levels missed their lab check, by about 15% of the gap against 12 that were measured on substrates, and ordered those no better than chance. HSE06's type of doping was right in 24 of 26 cases. No formation energy was checked against a measurement."], "members": [{"member": "v_Se", "note": "HSE06's gap is 1.79 eV.", "HSE06": 0.73, "screened hybrid": 0.74, "r²SCAN+rVV10": 0.74, "rev-vdW-DF2": 0.78}, {"member": "H_Se", "note": "HSE06's gap is 1.79 eV. At the charge -1, r²SCAN+rVV10 has another shape or spin than HSE06, and rev-vdW-DF2 starts from that.", "HSE06": 0.64, "screened hybrid": 0.66, "r²SCAN+rVV10": 0.66, "rev-vdW-DF2": 0.53}, {"member": "B_Se", "note": "HSE06's gap is 1.79 eV.", "HSE06": -0.15, "screened hybrid": -0.11, "r²SCAN+rVV10": -0.08, "rev-vdW-DF2": -0.1}, {"member": "C_Se", "note": "HSE06's gap is 1.79 eV.", "HSE06": 0.46, "screened hybrid": 0.43, "r²SCAN+rVV10": 0.46, "rev-vdW-DF2": 0.48}, {"member": "N_Se", "note": "HSE06's gap is 1.79 eV.", "HSE06": 0.0, "screened hybrid": 0.03, "r²SCAN+rVV10": 0.07, "rev-vdW-DF2": 0.05}, {"member": "O_Se", "note": "No such level was found in or near the gap."}, {"member": "F_Se", "note": "HSE06's gap is 1.79 eV. At the charge -1 the carrier is lower when spread over the cell in HSE06 and r²SCAN+rVV10, where a higher state that holds it is counted.", "HSE06": 1.13, "screened hybrid": 1.14, "r²SCAN+rVV10": 1.09, "rev-vdW-DF2": 0.85}, {"member": "Si_Se", "note": "HSE06's gap is 1.79 eV.", "HSE06": 0.38, "screened hybrid": 0.34, "r²SCAN+rVV10": 0.37, "rev-vdW-DF2": 0.41}, {"member": "P_Se", "note": "HSE06's gap is 1.79 eV.", "HSE06": -0.21, "screened hybrid": -0.17, "r²SCAN+rVV10": -0.14, "rev-vdW-DF2": -0.18}, {"member": "S_Se", "note": "No such level was found in or near the gap."}, {"member": "Cl_Se", "note": "No such level was found in or near the gap."}, {"member": "Ge_Se", "note": "HSE06's gap is 1.79 eV.", "HSE06": 0.25, "screened hybrid": 0.21, "r²SCAN+rVV10": 0.25, "rev-vdW-DF2": 0.29}, {"member": "As_Se", "note": "HSE06's gap is 1.79 eV. In r²SCAN+rVV10, rev-vdW-DF2 and r²SCAN+rVV10 with spin–orbit coupling a carrier spreads over the cell, unlike in HSE06.", "HSE06": -0.39, "screened hybrid": -0.35, "r²SCAN+rVV10": -0.28, "rev-vdW-DF2": -0.26}, {"member": "Br_Se", "note": "HSE06's gap is 1.79 eV. The defect overlaps its images, so this value depends on the cell's size. In r²SCAN+rVV10 it moves by -0.17 eV from Γ to the zone's boundary. In r²SCAN+rVV10, rev-vdW-DF2 and r²SCAN+rVV10 with spin–orbit coupling a carrier spreads over the cell, unlike in HSE06. At the charge -1 the carrier is lower when spread over the cell in HSE06 and r²SCAN+rVV10, where a higher state that holds it is counted.", "HSE06": 1.36, "screened hybrid": 1.28, "r²SCAN+rVV10": 1.27, "rev-vdW-DF2": 1.06}, {"member": "Sb_Se", "note": "HSE06's gap is 1.79 eV. In r²SCAN+rVV10 with spin–orbit coupling a carrier spreads over the cell, unlike in HSE06.", "HSE06": -0.31, "screened hybrid": -0.26, "r²SCAN+rVV10": -0.23, "rev-vdW-DF2": -0.2}, {"member": "Te_Se", "note": "No such level was found in or near the gap."}, {"member": "I_Se", "note": "No such level was found in or near the gap."}, {"member": "W_Se", "note": "HSE06's gap is 1.79 eV.", "HSE06": 0.55, "screened hybrid": 0.51, "r²SCAN+rVV10": 0.52, "rev-vdW-DF2": 0.52}, {"member": "Au_Se", "note": "HSE06's gap is 1.79 eV.", "HSE06": 0.68, "screened hybrid": 0.7, "r²SCAN+rVV10": 0.69, "rev-vdW-DF2": 0.71}], "agreement": {"margin": 0.1, "all methods": {"on_each_member's_sign": {"agree": 12, "disagree": 0, "too_close_to_tell": 2}, "on_each_pair's_order": {"agree": 78, "disagree": 0, "too_close_to_tell": 13}}, "screened hybrid against HSE06": {"on_each_member's_sign": {"agree": 13, "disagree": 0, "too_close_to_tell": 1}, "on_each_pair's_order": {"agree": 82, "disagree": 0, "too_close_to_tell": 9}, "mean_difference": 0.00214, "mean_absolute_difference_as_percent_of_the_mean_size": 6.8, "mean_absolute_difference_in_changes_between_members_as_percent_of_their_mean_size": 7.3}, "r²SCAN+rVV10 against HSE06": {"on_each_member's_sign": {"agree": 12, "disagree": 0, "too_close_to_tell": 2}, "on_each_pair's_order": {"agree": 82, "disagree": 0, "too_close_to_tell": 9}, "mean_difference": 0.0193, "mean_absolute_difference_as_percent_of_the_mean_size": 8.4, "mean_absolute_difference_in_changes_between_members_as_percent_of_their_mean_size": 10.2}, "rev-vdW-DF2 against HSE06": {"on_each_member's_sign": {"agree": 12, "disagree": 0, "too_close_to_tell": 2}, "on_each_pair's_order": {"agree": 78, "disagree": 0, "too_close_to_tell": 13}, "mean_difference": -0.0129, "mean_absolute_difference_as_percent_of_the_mean_size": 17.4, "mean_absolute_difference_in_changes_between_members_as_percent_of_their_mean_size": 21.1}}}]}